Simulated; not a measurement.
{"formula": "Ba5In2Al2IrO13Cl", "space_group": "P6_3/mmc", "property": "surface energy and band edges", "of": {"face": "(0 0 0 1)", "terminations": ["3 O, with Ba at 0.19 Å beneath it as cut", "In, with Ba at 0.47 Å beneath it as cut"]}, "method": {"name": "r²SCAN on a slab", "program": "dft"}, "notes": ["The cut breaks 20.1 Ba–O (2.78 to 3.33 Å) and 10.0 In–O (2.27 Å) bonds per nm², for the two new faces together.", "The slab's two sides differ, so its energy and stress are their means, and any pair of numbers is in the order of the terminations.", "The slab is bare and stoichiometric. A learned potential (PET-OMat) chose its cut.", "The values leave out spin–orbit coupling.", "The remaining notes are on the crystal's structure and ground state.", "With spin–orbit coupling a gap in r²SCAN is usually too narrow, so it needn't be nearer the real one than the gap without.", "The magnetic orders were compared without spin–orbit coupling, which is strong on Ir, and can change which is lowest.", "r²SCAN can choose the wrong magnetic order, or give one to a crystal that really has none."], "caution": "Some of these results are doubtful; see the notes after them.", "structure": {"cell": {"a": 5.874, "c": 25.231}, "sites": [["Ba", "2b", 0, 0, 0.25], ["Ba", "4f", "1/3", "2/3", 0.0399], ["Ba", "4f", "1/3", "2/3", 0.6307], ["In", "4e", 0, 0, 0.1122], ["Al", "4f", "1/3", "2/3", 0.1817], ["Ir", "2a", 0, 0, 0], ["O", "2c", "1/3", "2/3", 0.25], ["O", "12k", 0.1548, 0.3096, 0.5474], ["O", "12k", 0.1734, 0.3468, 0.1551], ["Cl", "2d", "1/3", "2/3", 0.75]], "relaxed_in": "r²SCAN", "starting_structure": "a measured one from the Crystallography Open Database", "slab": {"atoms": 192, "thickness_A": 50.5, "surface_cell": {"a": 5.87, "b": 10.17, "gamma": 90.0}}}, "values": {"mean_surface_energy_J_per_m2": null, "ionisation_energy_eV": null, "electron_affinity_eV": null}, "ground_state": {"method": "r²SCAN", "program": "dft", "energy_above_hull_meV_per_atom": 0, "magnetic_order": "antiferromagnetic"}, "notes_on_the_results": {"notes": ["As cut, the slab has an electric field inside, from a polar cut or from charge that passes between its sides, and it wasn't relaxed. Another termination of this face needn't have one. Such a field tilts a slab's levels, and makes its energy depend on its thickness. So its figures are unreliable, and none is given as a value.", "The remaining notes are on the crystal's structure and ground state.", "The ground state's band edges weren't searched for again with spin–orbit coupling, so its gap with that may be too wide.", "Without a U, the gap in r²SCAN of a compound with moments on an open d shell can be several times too narrow.", "By the formula's charges, its Ir has four 5d electrons, and in an octahedron spin–orbit coupling usually leaves such an ion with no moment (J = 0). So the real crystal may well have no moments on Ir, and no order of them. In our tests K₂OsBr₆ and Ba₂YIrO₆ kept their moments even with the coupling, though both are really non-magnetic (Warzanowski et al., doi:10.1103/PhysRevB.108.125120, 2023; and Hammerath et al., arXiv:1707.06027, 2017)."], "on_the_method": {"known_error": "None applies, since it gives no value."}}, "run_times": {"this_property": ["The learned potential PET-OMat, first guess at the structure, which DFT may not use (96 atoms): 11 s on 4 vCPUs (Intel Xeon).", "The learned potential PET-OMat, screening and relaxations of candidate slabs, 5 runs: from 20 s (at most 96 atoms) to 28 min (at most 200 atoms, 4 faces) on 16 vCPUs, summing to 52 min.", "r²SCAN relaxation in a fixed cell, 3 runs (spin-polarised, cell with vacuum): from 8.2 min (192 atoms, 3 k-points, 6 steps) to 12 min (192 atoms, 4 k-points, 11 steps) on 16 vCPUs, summing to 30 min.", "r²SCAN relaxation in a fixed cell, 3 runs (spin-polarised, cell with vacuum): from 9.3 min (288 atoms, 3 k-points, 8 steps) to 24 min (288 atoms, 4 k-points, 11 steps) on 32 vCPUs, summing to 46 min.", "r²SCAN single point, 11 runs (spin-polarised): from 74 s (96 atoms, 6 k-points, cell with vacuum) to 27 min (192 atoms, 10 k-points, cell with vacuum) on 16 vCPUs, summing to 89 min.", "r²SCAN single point, 2 runs (spin-polarised, cell with vacuum): 20 min (288 atoms, 10 k-points) and 61 min (192 atoms, 60 k-points) on 32 vCPUs (Intel Xeon).", "r²SCAN single point with band energies, 4 runs (spin-polarised): from 31 s (96 atoms, 6 k-points, bands at 1 k-point) to 32 min (288 atoms, 6 k-points, bands at 9 k-points, cell with vacuum) on 16 vCPUs, summing to 48 min.", "r²SCAN single point with band energies (288 atoms, 10 k-points, bands at 14 k-points, spin-polarised, cell with vacuum): 39 min on 32 vCPUs (Intel Xeon).", "HSE06 single point with band energies (96 atoms, 6 k-points, bands at 3 k-points, spin-polarised): 4.3 min on 32 vCPUs (AMD EPYC).", "HSE06 single point (96 atoms, 6 k-points, spin-polarised, cell with vacuum): 16 min on 16 vCPUs (Intel Xeon).", "Together these used 154 vCPU-hours.", "These runs were for 4 cuts of its faces together."]}}